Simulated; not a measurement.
{"material": "amorphous SiO₂/largely crystalline HfO₂ with an oxide layer of 50% Mg and 50% Sr, at 10.9×10¹⁴ cations/cm²", "family": "thinner and thicker dipole layers between amorphous silica and largely crystalline hafnia", "design": {"dopant": "Mg", "codopant": "Sr", "share": 50, "cations": 12}, "added_cations_1e14_per_cm2": {"Mg": 5.44, "Sr": 5.44}, "method": "Learned potentials made this structure. NEP89 quenched the two films, and PET-MAD relaxed them, and then, with every mass set to 25 u, melted the middle of the stack at 5000 K, held it at 3200 K for 4.5 ps, cooled it to 1400 K in 9 ps and then to 100 K, and relaxed it. r²SCAN at 500 eV (PAW, Γ point, dipole correction) then relaxed it for up to 12 steps, towards 0.12 eV/Å. Atoms tagged 0 stayed where the potentials put them, and those tagged 2 moved as one body. The undoped stacks' and crystalline oxides' values were calculated beforehand in the DFT code, with the same PAW files. A threshold shift is the vacuum step of a blank, which is the same stack with a layer of HfO₂, less this stack's. The blank's layer has as many cations as this one. What HSE06 adds to the blank is taken from a blank with eight. No cell was tested for whether bonds still join the silica to the hafnia.", "check_against_measurements": "At this dose the method failed its check. With La, Al and Y, mean shifts from the blank were 0.37 V off, where predicting no shift gives 0.29, though the three came out in the measured order. From the stack with no layer, which wasn't the check's zero, they were 0.20 V off. The measured values were interpolated or scaled from other doses, and the other elements and quantities are unchecked at this one. Measured with Mg alone, in other stacks: −0.2 V (Ritzenthaler et al., ICICDT 2015) and −0.5 V (Sato et al., VLSI Symposium 2008), both at unknown doses. Measured with Sr alone, in other stacks: the most negative of five caps of unknown dose (Kirsch et al., Applied Physics Letters, 2008), whose shifts were 0.25 to 0.6 V in size (Sivasubramani et al., VLSI Symposium 2007).", "limits": "There is no silicon channel, gate metal or fixed charge, and the layer was put at the interface by hand. The potentials have no explicit long-range electrostatics. PET-MAD's energies favour large dipoles more than r²SCAN's do, so it probably exaggerates differences between layers. The slab's free faces can set its gap. The melt's height is fixed by an assumed volume for each oxide, which the added thickness mostly repeats.", "note": "This is one small glass. Its step scatters from glass to glass by 0.6 to 1.2 V, depending on the layer, so only the mean of many is a prediction. A state's shares are as the DFT code divides it among the atoms, and another division would give other shares.", "zero_of_the_shifts": "The blank only adds HfO₂ to HfO₂, which should shift nothing, yet its vacuum step lies 0.41 ± 0.05 V from that of the stack with no layer, for an unknown cause. So the zero of these shifts is unsure by about that much, and those from the blank were mostly more negative than the measured ones.", "threshold_shift_of_all_cells_V": {"mean": -1.234, "standard_error": 0.091, "cells": 128, "mean_from_the_stack_with_no_layer": -0.824}, "r2SCAN": {"vacuum_step_hafnia_less_silica_eV": -0.699, "slab_gap_eV": 3.968, "highest_filled_state_shares": {"O": 0.94, "Si": 0.03, "Hf": 0.0, "Mg": 0.0, "Sr": 0.02}, "lowest_empty_state_shares": {"O": 0.65, "Si": 0.11, "Hf": 0.03, "Mg": 0.12, "Sr": 0.1}, "threshold_shift_V": -1.848, "largest_force_left_eV_per_angstrom": 0.11, "dopants": {"Mg": {"effective_coordination_number": 4.1, "oxygen_bond_angstrom": 1.997, "share_of_its_oxygens_on_Si": 0.5, "share_of_its_oxygens_on_Hf": 0.5}, "Sr": {"effective_coordination_number": 4.81, "oxygen_bond_angstrom": 2.522, "share_of_its_oxygens_on_Si": 0.5, "share_of_its_oxygens_on_Hf": 0.54}}, "Si_O_Si_bridges": 41, "oxygens_on_one_Si": 14, "O_O_bonds": 0}, "structure_from_the_learned_potentials": {"cell_angstrom": [10.5, 10.5, 30.0], "elements": "O O Si O O O O Si Si O O Si O O O Si O O Si Si Si O O Si O O O Si O O Si Si O O O O O Si Si O O O Si Si O O Si O O Si O O O O O O O O O Si O Si Si O O O O Si Si O O Si Hf O O O Hf Hf O O O Hf O Hf O Hf Hf O O Hf Hf O O O O Hf O O O O Hf Hf O Hf Hf O O O O O O O O O Hf Hf Hf Hf O O O O O Hf O O Hf O O O O Hf O O O Hf Hf O O O Hf O O O Mg O O Mg O Mg O Sr Sr O Sr Sr O Mg O O O O Sr Mg Sr O Mg O", "tags": "100010111010110001101101111100110011101101010001000101011110010100001000112212121111212222222122211212122112112211121222122111111112122211221221111111111111111111111111", "positions_angstrom": [[1.327, 3.627, 14.242], [0.514, 7.755, 8.211], [7.578, 5.099, 6.249], [5.448, 2.96, 7.603], [0.479, 6.136, 14.997], [6.96, 9.418, 6.032], [0.176, 9.653, 12.623], [0.059, 4.792, 14.221], [3.34, 9.556, 10.052], [1.35, 4.02, 5.665], [0.156, 0.512, 14.832], [0.034, 3.964, 6.649], [0.473, 1.799, 12.477], [2.599, 9.066, 13.65], [3.249, 5.728, 5.895], [6.077, 6.374, 8.503], [7.47, 6.648, 5.675], [9.989, 6.127, 10.116], [1.817, 2.55, 13.084], [3.808, 7.034, 6.659], [3.884, 4.167, 11.468], [8.499, 6.774, 12.332], [5.039, 7.69, 5.83], [7.323, 0.017, 13.678], [3.457, 5.773, 11.669], [5.911, 0.743, 13.851], [6.241, 2.042, 10.262], [7.549, 7.523, 13.43], [6.71, 7.757, 7.936], [0.316, 5.029, 7.841], [5.439, 0.934, 9.41], [1.693, 9.122, 12.336], [4.504, 6.445, 8.033], [2.979, 3.756, 7.736], [9.267, 4.156, 14.997], [2.441, 10.115, 11.286], [10.363, 4.993, 12.587], [4.164, 3.02, 8.56], [9.268, 5.557, 11.489], [7.306, 9.073, 12.93], [4.05, 3.232, 5.412], [2.011, 6.053, 9.547], [5.555, 2.891, 5.997], [10.238, 0.571, 13.325], [9.461, 0.794, 8.843], [3.743, 1.508, 8.969], [9.966, 0.881, 7.314], [4.848, 10.125, 10.163], [0.534, 10.145, 7.001], [2.902, 4.169, 6.145], [2.411, 9.718, 8.74], [6.146, 6.04, 10.078], [6.595, 4.036, 5.485], [2.626, 3.26, 11.866], [0.008, 2.388, 7.037], [8.612, 0.84, 12.981], [7.884, 10.302, 15.201], [5.3, 4.226, 12.218], [3.668, 7.97, 10.384], [0.559, 6.25, 8.852], [9.084, 4.483, 6.083], [8.152, 8.913, 16.06], [1.488, 8.949, 7.655], [4.333, 3.935, 9.908], [8.576, 0.774, 6.503], [6.12, 1.372, 5.822], [6.996, 5.216, 7.784], [7.029, 0.372, 6.758], [2.584, 6.846, 10.805], [2.605, 8.134, 6.769], [6.599, 0.377, 8.382], [6.583, 7.89, 6.312], [1.818, 2.188, 19.023], [0.547, 7.028, 18.61], [6.522, 5.572, 24.58], [1.603, 0.324, 22.774], [4.433, 3.749, 20.543], [2.714, 9.07, 23.056], [9.575, 8.985, 16.737], [9.38, 3.822, 22.575], [8.297, 7.21, 18.863], [2.024, 5.652, 18.932], [5.533, 1.96, 20.634], [9.702, 3.936, 20.382], [4.08, 2.074, 24.544], [5.484, 0.779, 16.628], [0.128, 0.32, 24.161], [4.133, 0.324, 22.58], [9.329, 2.073, 24.535], [2.717, 2.073, 23.064], [7.964, 5.571, 23.052], [9.327, 5.576, 24.531], [6.524, 9.066, 24.58], [2.982, 2.104, 20.957], [1.271, 2.072, 24.588], [5.379, 0.318, 24.165], [4.131, 3.82, 22.58], [0.279, 5.616, 20.751], [2.729, 0.311, 19.056], [6.85, 3.819, 22.773], [4.39, 7.374, 20.477], [5.377, 7.318, 24.158], [8.263, 0.318, 18.92], [5.378, 3.82, 24.166], [7.966, 2.07, 23.057], [8.239, 5.524, 20.843], [5.522, 5.548, 20.643], [1.6, 3.822, 22.774], [3.148, 7.544, 18.924], [3.052, 9.07, 21.019], [9.378, 7.32, 22.568], [6.85, 0.32, 22.77], [0.629, 4.056, 18.803], [3.096, 5.551, 17.214], [7.02, 2.117, 19.17], [0.125, 3.821, 24.163], [7.015, 8.995, 19.17], [2.714, 5.573, 23.058], [1.27, 5.574, 24.582], [9.382, 0.325, 22.573], [6.296, 5.356, 17.015], [4.128, 7.319, 22.574], [6.523, 2.068, 24.584], [4.223, 0.326, 20.44], [5.772, 3.735, 18.926], [8.229, 2.111, 20.885], [9.498, 0.263, 20.527], [3.22, 3.655, 18.923], [5.797, 7.334, 18.925], [1.33, 1.832, 17.167], [2.793, 1.575, 13.899], [0.125, 7.321, 24.155], [5.593, 0.422, 18.596], [1.597, 7.322, 22.763], [4.08, 9.069, 24.53], [7.964, 9.07, 23.05], [6.883, 5.536, 19.124], [8.301, 4.321, 11.096], [6.848, 7.32, 22.763], [1.272, 9.068, 24.58], [9.739, 7.265, 20.332], [9.329, 9.072, 24.525], [4.079, 5.574, 24.535], [0.161, 1.879, 20.138], [5.437, 6.303, 11.864], [1.484, 7.625, 11.696], [8.179, 7.657, 14.962], [3.976, 10.479, 14.005], [6.148, 6.768, 13.55], [1.911, 8.987, 19.407], [8.348, 3.88, 18.832], [6.849, 3.903, 15.143], [9.543, 5.846, 17.012], [4.382, 2.434, 16.344], [0.996, 8.48, 15.422], [8.861, 1.909, 10.629], [8.21, 9.021, 20.878], [2.48, 2.261, 15.736], [3.026, 5.581, 20.799], [5.528, 9.194, 20.537], [0.179, 9.178, 20.228], [4.311, 9.892, 15.846], [4.724, 7.399, 16.747], [6.459, 4.023, 10.532], [9.513, 1.323, 16.744], [6.861, 8.954, 17.041], [4.491, 4.159, 17.413], [7.113, 2.015, 16.964]]}, "structure_after_r2SCAN": {"cell_angstrom": [10.5, 10.5, 30.0], "elements": "O O Si O O O O Si Si O O Si O O O Si O O Si Si Si O O Si O O O Si O O Si Si O O O O O Si Si O O O Si Si O O Si O O Si O O O O O O O O O Si O Si Si O O O O Si Si O O Si Hf O O O Hf Hf O O O Hf O Hf O Hf Hf O O Hf Hf O O O O Hf O O O O Hf Hf O Hf Hf O O O O O O O O O Hf Hf Hf Hf O O O O O Hf O O Hf O O O O Hf O O O Hf Hf O O O Hf O O O Mg O O Mg O Mg O Sr Sr O Sr Sr O Mg O O O O Sr Mg Sr O Mg O", "tags": "100010111010110001101101111100110011101101010001000101011110010100001000112212121111212222222122211212122112112211121222122111111112122211221221111111111111111111111111", "positions_angstrom": [[1.398, 3.594, 14.048], [0.514, 7.755, 8.211], [7.578, 5.099, 6.249], [5.448, 2.96, 7.603], [0.493, 6.016, 14.89], [6.96, 9.418, 6.032], [0.124, 9.637, 12.378], [0.106, 4.706, 14.057], [3.345, 9.515, 10.052], [1.35, 4.02, 5.665], [0.117, 0.498, 14.608], [0.034, 3.964, 6.649], [0.466, 1.773, 12.28], [2.455, 9.002, 13.712], [3.249, 5.728, 5.895], [6.077, 6.374, 8.503], [7.47, 6.648, 5.675], [9.952, 6.143, 10.056], [1.817, 2.474, 12.907], [3.808, 7.034, 6.659], [3.903, 4.146, 11.438], [8.496, 6.746, 12.256], [5.039, 7.69, 5.83], [7.272, 0.035, 13.426], [3.467, 5.743, 11.662], [5.872, 0.78, 13.512], [6.219, 2.04, 10.25], [7.59, 7.555, 13.334], [6.71, 7.757, 7.936], [0.316, 5.029, 7.841], [5.428, 0.922, 9.409], [1.641, 9.056, 12.343], [4.504, 6.445, 8.033], [2.979, 3.756, 7.736], [9.325, 3.999, 14.778], [2.52, 10.03, 11.348], [10.401, 4.966, 12.44], [4.164, 3.02, 8.56], [9.261, 5.548, 11.417], [7.273, 9.056, 12.75], [4.05, 3.232, 5.412], [2.002, 6.009, 9.542], [5.555, 2.891, 5.997], [10.211, 0.532, 13.115], [9.461, 0.794, 8.843], [3.743, 1.508, 8.969], [9.966, 0.881, 7.314], [4.85, 10.093, 10.125], [0.534, 10.145, 7.001], [2.902, 4.169, 6.145], [2.411, 9.718, 8.74], [6.144, 6.048, 10.075], [6.595, 4.036, 5.485], [2.642, 3.209, 11.708], [0.008, 2.388, 7.037], [8.591, 0.816, 12.759], [7.735, 10.401, 15.002], [5.312, 4.214, 12.21], [3.668, 7.923, 10.331], [0.559, 6.25, 8.852], [9.084, 4.483, 6.083], [8.25, 9.058, 15.855], [1.488, 8.949, 7.655], [4.375, 3.959, 9.877], [8.576, 0.774, 6.503], [6.12, 1.372, 5.822], [6.996, 5.216, 7.784], [7.029, 0.372, 6.758], [2.593, 6.807, 10.789], [2.605, 8.134, 6.769], [6.599, 0.377, 8.382], [6.583, 7.89, 6.312], [2.005, 2.257, 18.703], [0.66, 7.02, 18.103], [6.721, 5.627, 24.259], [1.802, 0.379, 22.453], [4.586, 3.815, 20.228], [2.913, 9.126, 22.735], [9.639, 9.27, 16.551], [9.579, 3.878, 22.254], [8.438, 7.255, 18.562], [2.179, 5.711, 18.553], [5.713, 2.031, 20.358], [9.881, 3.977, 20.073], [4.279, 2.129, 24.223], [5.707, 0.798, 16.308], [0.326, 0.376, 23.84], [4.332, 0.38, 22.259], [9.527, 2.129, 24.214], [2.916, 2.129, 22.744], [8.163, 5.627, 22.731], [9.526, 5.632, 24.21], [6.722, 9.122, 24.259], [3.155, 2.174, 20.628], [1.47, 2.127, 24.267], [5.578, 0.374, 23.844], [4.329, 3.876, 22.26], [0.459, 5.704, 20.366], [2.92, 0.389, 18.734], [7.048, 3.875, 22.452], [4.518, 7.422, 20.155], [5.576, 7.374, 23.837], [8.381, 0.364, 18.654], [5.577, 3.875, 23.845], [8.165, 2.126, 22.736], [8.425, 5.566, 20.531], [5.686, 5.606, 20.389], [1.799, 3.877, 22.453], [3.251, 7.603, 18.593], [3.239, 9.132, 20.698], [9.576, 7.376, 22.248], [7.049, 0.376, 22.449], [0.787, 4.096, 18.481], [3.284, 5.597, 16.842], [7.173, 2.166, 18.875], [0.324, 3.877, 23.842], [7.186, 9.023, 18.901], [2.913, 5.629, 22.737], [1.469, 5.63, 24.261], [9.581, 0.381, 22.252], [6.516, 5.383, 16.73], [4.327, 7.374, 22.253], [6.722, 2.123, 24.263], [4.425, 0.402, 20.117], [5.944, 3.807, 18.655], [8.425, 2.172, 20.573], [9.668, 0.315, 20.206], [3.396, 3.724, 18.576], [5.93, 7.358, 18.636], [1.539, 1.919, 16.848], [2.813, 1.53, 13.719], [0.324, 7.376, 23.834], [5.728, 0.544, 18.296], [1.796, 7.377, 22.442], [4.279, 9.125, 24.209], [8.163, 9.126, 22.729], [7.03, 5.597, 18.882], [8.269, 4.331, 11.044], [7.047, 7.376, 22.442], [1.471, 9.124, 24.259], [9.916, 7.334, 19.98], [9.528, 9.128, 24.204], [4.277, 5.63, 24.214], [0.333, 1.909, 19.789], [5.451, 6.295, 11.878], [1.489, 7.569, 11.67], [8.33, 7.786, 14.79], [3.928, 10.428, 13.846], [6.201, 6.78, 13.557], [2.128, 9.121, 19.116], [8.529, 3.922, 18.532], [6.863, 3.847, 14.833], [9.525, 5.586, 16.812], [4.64, 2.515, 15.974], [1.112, 8.222, 15.678], [8.852, 1.982, 10.561], [8.418, 9.054, 20.573], [2.712, 2.436, 15.477], [3.189, 5.638, 20.444], [5.7, 9.252, 20.223], [0.354, 9.225, 19.835], [4.516, 9.888, 15.614], [4.963, 7.414, 16.376], [6.44, 4.025, 10.486], [9.689, 1.458, 16.488], [6.963, 8.999, 16.829], [4.711, 4.219, 17.113], [7.286, 2.089, 16.703]]}, "run_times": ["melt and quench of 2 cells with the learned potential PET-MAD, 64 runs (168 atoms): 3,238 to 5,884 s each on 4 vCPUs (AMD EPYC, Intel Xeon).", "r²SCAN relaxation, 128 runs (168 atoms): 125 to 979 s each on 16 vCPUs (AMD EPYC, Intel Xeon).", "HSE06 single point, 4 runs (168 atoms): 448 to 914 s each on 16 vCPUs (AMD EPYC, Intel Xeon)."]}